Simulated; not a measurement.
{"formula": "NaLiPaTe3", "space_group": "Cmcm", "property": "refractive index and optical absorption", "method": {"name": "r²SCAN+rVV10 by independent particles, moved to HSE06's gap, without excitons, local fields, phonons or spin–orbit coupling", "program": "dft", "known_error": "We have no test on magnets, and in our tests on 54 other crystals with direct gaps over 1.2 eV, it missed the refractive index measured below the gap by 3% on average."}, "notes": ["Spin–orbit coupling, which is left out, splits a partly filled f shell, and may change the gap and this spectrum markedly.", "The onsets share the error of HSE06's gap. We have no test on such magnets, and in our tests on four magnetic dioxides of actinides HSE06 missed the measured gap by 0.3 eV on average.", "The remaining notes are on the crystal's structure and ground state.", "Few compounds of Pa have been made, so a missing competing phase is likelier than usual.", "A partly filled 5f shell has several states in r²SCAN, and a calculation can end in one that is up to 0.1 eV per atom above the lowest, with another gap and another ranking of the magnetic orders.", "With moments on an open 5f shell, the gap in r²SCAN+rVV10 was typically one to two thirds of HSE06's in our tests, both without spin–orbit coupling, which may narrow them.", "With spin–orbit coupling a gap in r²SCAN+rVV10 is usually too narrow, so it needn't be nearer the real one than the gap without.", "r²SCAN+rVV10 can choose the wrong magnetic order, or give one to a crystal that really has none."], "caution": "Some of these results are doubtful; see the notes after them.", "values": {"refractive_index_at_long_wavelengths": 2.48, "electronic_permittivity": 6.16, "refractive_index_at_589_nm": 2.67, "refractive_index_at_589_nm_by_polarisation": {"along a": 2.77, "along b": 2.55, "along c": 2.67}, "birefringence_at_long_wavelengths": 0.168, "birefringence_at_589_nm": 0.217, "abbe_number": null, "onset_of_direct_absorption_at_1_per_μm_eV": 2.48, "onset_above_band_gap_eV": 0.38, "onset_of_direct_absorption_at_10_per_μm_eV": 3.56, "direct_absorption_at_589_nm_per_μm": 0, "efficiency_of_an_ideal_solar_cell_0.5_μm_thick_by_direct_absorption_percent": 8.8}, "structure": {"cell": {"a": 4.453, "b": 14.278, "c": 11.619}, "sites": [["Na", "4c", 0, 0.2462, 0.25], ["Li", "4c", 0, 0.5225, 0.25], ["Pa", "4a", 0, 0, 0], ["Te", "4c", 0, 0.9146, 0.25], ["Te", "8f", 0, 0.3609, 0.5659]], "relaxed_in": "r²SCAN+rVV10", "starting_structure": "a calculated one from the Open Quantum Materials Database"}, "ground_state": {"method": "r²SCAN+rVV10", "program": "dft", "energy_above_hull_meV_per_atom": 42, "magnetic_order": "antiferromagnetic"}, "notes_on_the_results": {"notes": ["Every transition is moved up by 1.44 eV, which makes the least direct gap 2.27 eV, as in HSE06. The band gap in HSE06 is 2.10 eV, and without phonons nothing is absorbed between the two.", "The transition across r²SCAN+rVV10's least direct gap is forbidden or nearly so: its Kane energy 2|p|²/m is under 0.01 eV. The first transition at that point whose mean Kane energy is 1 eV or more lies 2.09 eV higher.", "Some polarisation reaches 1 per μm at 2.45 eV, and each has done so by 2.74 eV. But they don't all reach it at once until 2.89 eV. By axis, it is first reached at 2.45 eV along a, 2.74 eV along b and 2.66 eV along c.", "Up to 9 eV, the mean ε₂, smoothed by 0.1 eV, has peaks of 0.31 at 2.9 eV, 10 at 4.3 eV and 8.2 at 7.6 eV.", "The mean index rises by 0.1355 from 656 to 486 nm, for an Abbe number of 12.3, which doesn't count, since the crystal absorbs at or near those wavelengths.", "Sunlight (AM1.5G) offers 12.4 mA/cm² above the band gap of 2.10 eV, of which a film 500 nm thick on a mirror, with no reflection at its front, absorbs 5.4 by direct transitions. With only the radiative loss of a perfect absorber with that gap, a film's efficiency would be 8.8%. That is as uncertain as the absorption near the edge.", "The shift exceeds the gap that it corrects, so the strength of the absorption near the edge is uncertain. Where that absorption is strong, the index is uncertain too, even at long wavelengths. In a magnet one shift for all transitions is crude, and those within an ion's own shell, which colour many such crystals, are missing. With Pa, spin–orbit coupling could lower the edge by anything from almost nothing to about 1.2 eV, and no value from this spectrum is corrected for that. If p, d or f levels of Pa and Te form a band edge, spin–orbit coupling mixes them, which can brighten a weak or forbidden transition, though not one that parity forbids, and can shrink the spread between polarisations. r²SCAN+rVV10 misplaces the f levels of Pa, so the transitions from or to them are unreliable.", "The remaining notes are on the crystal's structure and ground state.", "The ground state's moments on protactinium are the spins alone, without the orbital moments that spin–orbit coupling brings. The real moments on protactinium, and their order, may be quite different, or they may vanish.", "The ground state's band edges weren't searched for again with spin–orbit coupling, so its gap with that may be too wide."]}, "run_times": {"this_property": ["HSE06 single point with band energies, 2 runs (24 atoms, 12 k-points, bands at 9 k-points, spin-polarised): 20 to 21 min each on 32 vCPUs (Intel Xeon).", "PBEsol+U single point, with its SCF unconverged (24 atoms, 4 k-points, spin-polarised): 2.8 min on 4 vCPUs (Intel Xeon).", "PBEsol+U single point, 2 runs (24 atoms, 4 k-points, spin-polarised): 44 s to 3.5 min each on 4 vCPUs (Intel Xeon).", "PBEsol+U search for the lowest filling of the orbitals (24 atoms, 4 k-points, spin-polarised, light settings): 13 min on 4 vCPUs (Intel Xeon).", "r²SCAN+rVV10 single point with independent-particle optics, 2 runs (24 atoms, 60 k-points, spin-polarised): 5.8 min (1 k-point for the optics, 87 empty bands) and 52 min (177 empty bands, k·p interpolation between the k-points) on 16 vCPUs.", "Together these used 39 vCPU-hours."]}}